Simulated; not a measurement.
{"formula": "Y2ZnInAl", "space_group": "P2_1/m", "property": "magnetic ground state among collinear orders", "method": {"name": "r²SCAN", "program": "dft", "known_error": "On metals with no moment on V to Ni or in an f shell in our tests, it told rightly whether a magnet has a net moment or is an antiferromagnet in 4 of 7, gave moments to 7 of 18 that have no magnetic order, and made weak magnets' moments several times too large. Its competing phases and elements may have used any of our builds. Put on one zero, their energies agreed within 0.13 meV per atom in nine of ten, but about one magnetic run in fifty ended in another state."}, "notes": ["The moments are spins alone, and a site's is that within a sphere whose radius is about 0.4 of its atom's shortest bond.", "A label such as Y1 counts that element's sites, in the structure's order.", "The polarisation is averaged over about 0.1 eV."], "caution": "Some of these results are doubtful; see the notes after them.", "structure": {"cell": {"a": 7.509, "b": 4.396, "c": 7.55, "beta": 109.17}, "sites": [["Y", "2e", 0.0542, 0.25, 0.2012], ["Y", "2e", 0.6306, 0.25, 0.3779], ["Zn", "2e", 0.0696, 0.25, 0.586], ["In", "2e", 0.6603, 0.25, 0.8429], ["Al", "2e", 0.2986, 0.25, 0.9199]], "relaxed_in": "r²SCAN", "starting_structure": "a calculated one from the Alexandria database"}, "values": {"magnetic_order": "ferromagnetic", "kind_of_order_is_decided_in_this_method": false, "net_moment_μB_per_formula_unit": 0.58, "magnetisation_T": 0.058, "site_moments_μB": {"Y1": 0.09, "Y2": 0.13}, "spin_polarisation_at_fermi_level_percent": 11, "list_of_orders": [{"order": "parallel spins", "energy_meV_per_magnetic_atom": 0}, {"order": "no moments", "energy_meV_per_magnetic_atom": 10.5}]}, "ground_state": {"method": "r²SCAN", "program": "dft", "energy_above_hull_meV_per_atom": 92}, "notes_on_the_results": {"notes": ["By their coarse meshes of k-points, the list's energies can be several meV off.", "The magnetic order is undecided, since a rougher run with opposed spins, which are slight within the atomic spheres, ended near or below parallel spins and wasn't followed up. The values are for the lowest of the other states. DFT often gives a metal weak moments that the real one lacks, so this one's may not be real.", "No state is clearly lower than this one, of those found from seven collinear starts. The list's distances and energies, per Y, are from rougher runs with fewer k-points, on the structure relaxed from parallel spins. With the two compared states relaxed and with the full k-points, the best other state lies 7.5 meV per Y higher. One rougher run, whose opposed spins are slight within the atomic spheres, ended 2.0 meV per Y above parallel spins, and isn't counted among the other states. So parallel spins may lead by less or not at all."]}}